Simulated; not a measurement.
{"step": "cyclo[CH2CH2CHCHCH]* → CpH* + H*", "abbreviations": {"CpH": "cyclopentadiene, C5H6"}, "face": "IrSi(011)", "about": "Part of a network of reactions for the thermal atomic layer deposition of IrSi on itself. The slab was cut from the crystal at rev-vdW-DF2's lattice (a = 5.556, b = 3.295, c = 6.265 Å), and is 7.4 Å thick, with its lowest 50% of atoms held and Si outermost. In rev-vdW-DF2 it had the lowest surface energy, by only 1 to 3%, of 38 endings of 9 low-index faces that aren't polar, each in its smallest cell, at chemical potentials midway between those of the film's equilibria with its two neighbouring solids. In rev-vdW-DF2's tests of this slab with Cl, CO and an adatom, a finer k-mesh than the energies' moved an energy of adsorption by up to 0.03 eV (1.6%), and more held layers by 0.07 eV (4.1%), where the percentages are of those energies' mean size.", "method": "Plane-wave PAW DFT in our DFT code. rev-vdW-DF2 made the structures and vibrations, from starts that learned potentials proposed, and r²SCAN+rVV10, optB88-vdW and RPBE are single points on those structures. optB88-vdW is close kin to rev-vdW-DF2, so their agreement shows little, and RPBE has no dispersion, so it binds large fragments too weakly. A star marks what is adsorbed. Each fragment is alone in its cell on a clean face, where a film that grows is crowded and rough. Energies are electronic, with no zero-point energy unless they say so. The slab is Ir48Si48, with its lowest 48 atoms held, in a cell of 1.57 nm² by 25 Å, with a dipole correction. Its k-mesh is 2×2 shifted for structures and 2×2 shifted for energies, which are extrapolated from a Gaussian smearing of 0.2 eV. Each energy had a search for lower electronic states. rev-vdW-DF2's also tested for a magnet, and the other methods have spin only where it found one. Wavenumbers are with the slab held still, so by the reduced mass the stretch of a bond to one of its atoms is too low, by up to about half where that atom is much the lighter. Reactants and products are each at their lowest found, and apart, from runs that aren't among those timed here. Atoms count as bonded within 1.22 times the sum of their covalent radii plus 0.1 Å, and hollows of different stacking aren't told apart.", "search": "The learned potential PET-MAD began 18 scans and 40 guesses with the bonds half made, and refined the lowest, which it also tried at 24 other places. Another learned potential climbed from 32 copies of the lowest tops. DFT tried 4 of the lowest paths, and a lower one may exist. Moves between sites and conformers are taken to be faster than the step. One calculator jumped between all these structures, which is the likely cause of any warning on its trajectory's energy.", "known_errors": ["Against 15 barriers of small molecules on Ru, Rh, Ir and NiAl, derived from measurements (three are those of functionals that match molecular beams, one of them RPBE), the mean absolute error was 0.41 eV (46% of the mean size) in rev-vdW-DF2, 0.50 (55%) in r²SCAN+rVV10, 0.35 (39%) in optB88-vdW and 0.16 (18%) in RPBE. On average rev-vdW-DF2 put the 7 from the gas 0.56 eV (77%) too low, the 5 splittings on the surface 0.29 eV (31%) too low and the 3 recombinations 0.28 eV (22%) too high. In rev-vdW-DF2, 29 differences between them of over 0.2 eV (0.87 on average) were 58% off, and 86% had the right sign. So rev-vdW-DF2 missed our pass mark (0.2 eV and 25%, with differences under 50% off and 85% right in sign). RPBE met it. Trends between faces are barely tested. No measured case had a halogen, a precursor or a large ligand, or was on Mo or a silicide.", "A random 162 steps were searched again on PET-MAD alone, about three times as hard and from another seed. In rev-vdW-DF2 its top was over 0.1 eV lower (about 14% of a typical barrier) in 24, and that much higher in 11. Only 10 of the lower ones were converged saddles that lead to the products, and those were at most 0.5 eV lower.", "As a test of the program alone, VASP made r²SCAN+rVV10 single points on the same structures for 1099 steps of smaller fragments without spin. Its barriers differed from our DFT code's by a mean 0.004 eV (0.6% of their mean size), and by at most 0.03."], "outcome": "The top is a saddle that was converged on DFT's forces, with a negative curvature along its mode. DFT relaxations from its two sides gave the structures before and after it. Those could stop at 0.05 eV/Å, so either may be a shelf and no true minimum.", "top_above_the_reactants_eV": {"rev-vdW-DF2": 1.11, "r²SCAN+rVV10": 1.11, "optB88-vdW": 1.23, "RPBE": 1.28, "range": "0.17 eV, 14% of their mean size (0.12 eV without RPBE)"}, "reaction_energy_eV": {"rev-vdW-DF2": 0.08, "r²SCAN+rVV10": -0.05, "optB88-vdW": 0.19, "RPBE": 0.27, "range": "0.32 eV, 217% of their mean size (0.24 eV without RPBE)", "signs": "differ"}, "rates": {"about": "By transition-state theory, at kT/h over the highest in free energy of the top and the two sides, with no tunnelling, diffusion or count of equivalent paths. Where two fragments meet, a constant is per site, and is to be multiplied by both coverages. The adsorbate's atoms vibrate harmonically on a rigid slab, with imaginary modes and those under 50 cm⁻¹ raised to that, which understates the entropy of what is loosely bound.", "°C": [200, 300, 400], "forward": {"rev-vdW-DF2_zero_point_change_to_the_top_eV": -0.19, "rev-vdW-DF2_prefactor_over_the_top_at_300_°C_per_s": "5.8e+12", "log10_rate_constant_per_s": {"rev-vdW-DF2": [2.9, 4.7, 6.0], "r²SCAN+rVV10": [2.9, 4.7, 5.9], "optB88-vdW": [1.6, 3.6, 5.0], "RPBE": [1.1, 3.2, 4.7], "range": [1.8, 1.5, 1.3], "range_without_RPBE": [1.3, 1.1, 1.0]}}, "backward": {"rev-vdW-DF2_zero_point_change_to_the_top_eV": -0.07, "rev-vdW-DF2_prefactor_over_the_top_at_300_°C_per_s": "4.7e+12", "log10_rate_constant_per_s": {"rev-vdW-DF2": [2.5, 4.3, 5.5], "r²SCAN+rVV10": [1.1, 3.1, 4.6], "optB88-vdW": [2.3, 4.1, 5.4], "RPBE": [2.7, 4.4, 5.7], "range": [1.6, 1.3, 1.1], "range_without_RPBE": [1.4, 1.2, 0.9]}}}, "in_rev-vdW-DF2": {"apart": {"cyclo[CH2CH2CHCHCH]*": "C to 1 Ir; C to 1 Si (×2)", "CpH*": "C to 1 Ir (×2); C to 1 Si (×2)", "H*": "H to 1 Ir"}, "along_the_path": {"before": {"eV_against_the_top_on_the_structures_mesh": -1.03, "parting_C5–H7_Å": 1.1, "bonded": "C to 1 Ir; C to 1 Si (×2)"}, "top": {"eV_against_the_top_on_the_structures_mesh": 0.0, "parting_C5–H7_Å": 1.76, "bonded": "C to 1 Ir; C to 1 Si (×2); H to 1 Ir"}, "after": {"eV_against_the_top_on_the_structures_mesh": -1.1, "parting_C5–H7_Å": 2.88, "bonded": "C to 1 Ir (×2); C to 1 Si (×2); H to 1 Ir"}}, "at_the_top": {"bonds_to_the_slab_Å": {"C1–Ir(s)": [2.22], "C3–Si(s)": [2.02], "H7–Ir(s)": [1.68], "C11–Si(s)": [1.91]}, "own_bonds_Å": {"C1–C3": 1.52, "C3–C5": 1.43, "C5–C8": 1.5, "C1–C11": 1.54, "C8–C11": 1.54}, "bader_charge_e": -0.98, "bader_charges_e": {"C1": -0.1, "C3": -0.46, "C5": -0.05, "C8": 0.04, "C11": -0.6}, "work_function_eV": {"clean": 4.95, "with_it": 4.33}, "d_band_centre_of_the_bonded_atoms_when_clean_eV": -2.11, "largest_move_of_a_slab_atom_Å": 0.24, "wavenumbers_cm-1": "408i 125 163 189 270 389 495 535 624 638 705 761 776 810 836 884 899 914 933 988 1002 1034 1111 1166 1199 1221 1266 1321 1402 1523 2844 2950 2995 3007 3017 3084", "structure_Å": "C1 0.00 0.00 1.50; H2 -0.98 0.36 1.83; C3 0.37 -1.41 1.93; H4 -0.37 -2.02 2.47; C5 1.74 -1.39 2.35; H6 2.27 -2.27 2.71; H7 2.54 -1.33 0.79; C8 2.17 0.01 2.68; H9 3.24 0.22 2.50; H10 2.00 0.16 3.77; C11 1.21 0.89 1.85; H12 0.94 1.84 2.33; Ir(s) -0.26 -0.12 -0.70; Si(s) 0.46 -2.27 0.10; Ir(s) 2.45 -1.07 -0.87; Si(s) 1.84 1.14 0.07"}}, "run_times": ["a search for a fragment's poses with the learned potential PET-MAD (108 atoms): 492 s on 16 vCPUs (AMD EPYC).", "a search for a step's saddles with the learned potential PET-MAD (108 atoms): 855 s on 16 vCPUs (AMD EPYC).", "rev-vdW-DF2 search for a saddle and its ends in our DFT code, with the learned potential PET-MAD choosing the steps, 2 runs (108 atoms): 915 to 3,014 s each on 16 vCPUs (AMD EPYC, Intel Xeon).", "rev-vdW-DF2 relaxation of a slab in our DFT code (96 atoms): 55 s on 16 vCPUs (AMD EPYC).", "rev-vdW-DF2 single point on a slab in our DFT code, with a search for lower electronic states, 3 runs (96 to 108 atoms): 29 to 934 s each on 16 vCPUs (AMD EPYC, Intel Xeon).", "r²SCAN+rVV10 single point on a slab in our DFT code, with a search for lower electronic states, 2 runs (96 to 108 atoms): 116 to 154 s each on 16 vCPUs (AMD EPYC).", "optB88-vdW single point on a slab in our DFT code, with a search for lower electronic states, 2 runs (96 to 108 atoms): 31 to 46 s each on 16 vCPUs (AMD EPYC).", "RPBE single point on a slab in our DFT code, with a search for lower electronic states, 2 runs (96 to 108 atoms): 21 to 33 s each on 16 vCPUs (AMD EPYC).", "searches for saddles and their ends with a learned potential, and not DFT (108 atoms): 25 s on one shared H100.", "rev-vdW-DF2 force constants of an adsorbate by finite differences in our DFT code, 2 runs (108 atoms): 768 to 1,181 s each on 16 vCPUs (AMD EPYC)."]}